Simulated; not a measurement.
{"property": "how strain changes a hop's barrier", "host": "bcc W", "formula": "W", "defect": "Ta on a site of W paired with a vacancy of W", "symbol": "Ta_W–v_W", "method": "Plane-wave PAW DFT, in a supercell of 128 sites with 4×4×4 k-points, Methfessel–Paxton smearing of 0.2 eV and the defect's own symmetry, at 0 K and without vibrations, dispersion or spin–orbit coupling. The starts are the lowest form and the highest saddle of the lowest path for long-range travel that a search with elastic bands had found in r²SCAN, without strain and with an older build. That path keeps the vacancy within 4.5 Å of the guest. PBEsol relaxed the atoms to 0.005 eV/Å without strain, and to 0.01 at each strain of the series. The saddle, to twice those forces, came from a minimum-mode search on 2×2×2 k-points that tested its curvature and order once but not its ends, and was mostly followed by relaxations across that mode and our own Newton steps along it. r²SCAN and RPBE each moved the atoms again, without strain. Each method has its own lattice and elastic constants, and its cutoff's middle is 390 eV in PBEsol, 450 eV in r²SCAN and 390 eV in RPBE. Each relaxed cell was searched for lower electronic states of that symmetry. A strained one starts from the unstrained structure and magnetic order, so another form may come lower under strain. Dipoles come from the stress less the perfect supercell's, averaged over the defect's own symmetry.", "known_error": "This kind missed its check against measurements. The main methods missed five measured migration volumes, all small and four of them in metals, by 93% of their mean size on average, and one in its sign. PBEsol came within 15% on average of ten activation volumes of diffusion in Cu, Ag, Au and Al, but those are mostly the vacancy's formation. Five interstitials' anisotropies at rest in bcc metals came within 4% on average, though four were measured only as one range. No compound or saddle's anisotropy was checked. The k-mesh suits the barrier and the migration volume, in which its error mostly cancels, but is coarse for each state's own relaxation volume and dipole. ", "definitions": "Strain and stress are positive in tension. The conventional cell's a lies along x and its b in the plane of x and y, and tensors are listed as xx, yy, zz, yz, xz and xy. The elastic dipole is minus the formation energy's slope in the strain, with the atoms' chemical potentials fixed. The relaxation volume is that energy's slope in the pressure, where 1 Å³ is 6.24 meV/GPa. It's the crystal's change of volume at a fixed number of sites. An atom's listed neighbours are only its nearest, and may leave out bonds that are over about a tenth longer. So these volumes and the series leave out the new site that a vacancy's atom may take elsewhere, which its formation volume and enthalpy would include. The barrier is the saddle's energy over the lowest form's, which needn't lie beside it, and leaves out the defect's formation. The migration dipole is the saddle's less the mean over the lowest form's orientations, and a positive migration volume means that pressure raises the barrier. Under biaxial strain the crystal is a film on the named plane with a free face, and under uniaxial stress a bar along the named direction with free sides, both by linear elasticity. Slopes are for the printed orientation under each equivalent plane or direction. The series takes at each sign the one that lowers the energy most, as if the defect could turn, and does so for the form and the saddle separately, so it gives the easiest copy of this hop, which needn't be enough for long-range travel. The barrier's slopes hold only while a strain splits the lowest form's orientations by less than kT.", "notes": [], "host_crystal": {"space_group": "Im-3m", "a_b_c_Å": {"PBEsol": [3.154, 3.154, 3.154], "r²SCAN": [3.169, 3.169, 3.169], "RPBE": [3.197, 3.197, 3.197]}, "volume_per_atom_Å3": {"PBEsol": 15.69, "r²SCAN": 15.91, "RPBE": 16.34}, "bulk_modulus_GPa": {"PBEsol": 322, "r²SCAN": 319, "RPBE": 293}, "elastic_constants_in_PBEsol_GPa": {"C11": 549, "C12": 209, "C44": 149}}, "lowest_form": {"structure_in_PBEsol": {"point_group_within_0.04_Å": "mm2", "in_words": "One Ta has 8 W at 2.75 Å, and lies on a site of W, which in the perfect crystal has 8 neighbours at a mean 2.73 Å. A site of W, which in the perfect crystal has 8 neighbours at a mean 2.73 Å, is empty, with 8 W at 2.69 to 2.71 Å from its middle.", "nearest_atoms_Å": ["Ta -1.57 -1.57 0.00", "W 0.02 0.02 -1.57", "W 0.02 0.02 1.57", "W 3.14 0.01 -1.56", "W 3.13 3.13 1.56", "W 0.01 3.14 -1.56", "W 3.13 3.13 -1.56", "W 3.14 0.01 1.56", "W 0.01 3.14 1.56", "W -3.17 0.01 -1.58", "W 0.01 -3.17 -1.58", "W 0.01 -3.17 1.58", "W -3.17 0.01 1.58", "W -3.17 -3.17 -1.58", "W -3.17 -3.17 1.58"]}, "Bader_charges_and_volumes_in_PBEsol": "Ta +0.69 e and 14.0 Å³", "elastic_dipole_eV": {"PBEsol": [-7.9, -7.9, -7.8, 0.0, 0.0, 0.0], "r²SCAN": [-7.6, -7.6, -7.4, 0.0, 0.0, 0.0], "RPBE": [-6.6, -6.6, -6.4, 0.0, 0.0, 0.0]}, "relaxation_volume_Å3": {"PBEsol": -3.9, "r²SCAN": -3.8, "RPBE": -3.6}}, "saddle": {"structure_in_PBEsol": {"point_group_within_0.04_Å": "m", "in_words": "One Ta has 7 W at 2.71 to 2.80 Å, and lies on a site of W, which in the perfect crystal has 8 neighbours at a mean 2.73 Å. A site of W, which in the perfect crystal has 8 neighbours at a mean 2.73 Å, is empty, with 1 W at 1.66 Å and 7 W at 2.66 to 2.76 Å from its middle. The host's other largest moves are W by 1.08 Å.", "nearest_atoms_Å": ["Ta 0.01 -1.56 1.56", "W 0.95 0.60 -0.60", "W -1.54 0.00 -3.09", "W -1.54 3.09 0.00", "W 1.55 3.09 -3.09", "W -1.57 3.12 -3.12", "W -1.61 -0.02 0.02", "W 1.57 0.00 3.16", "W 1.57 -3.16 0.00", "W 1.58 3.15 0.04", "W 1.58 -0.04 -3.15", "W -1.60 -3.19 0.02", "W 1.57 -3.17 3.17", "W -1.60 -0.02 3.19", "W -1.59 -3.18 3.18"]}, "Bader_charges_and_volumes_in_PBEsol": "Ta +0.70 e and 14.6 Å³", "elastic_dipole_eV": {"PBEsol": [-6.8, -6.4, -6.4, 3.4, -3.0, 3.0], "r²SCAN": [-6.2, -5.7, -5.7, 3.5, -3.0, 3.0], "RPBE": [-5.2, -4.8, -4.8, 3.3, -2.8, 2.8]}, "relaxation_volume_Å3": {"PBEsol": -3.2, "r²SCAN": -3.0, "RPBE": -2.7}}, "hop": {"largest_moves_between_its_ends": "W by (1.6, -1.5, 1.5) Å", "barrier_eV": {"PBEsol": 1.74, "r²SCAN": 1.89, "RPBE": 1.67}, "migration_dipole_eV": {"PBEsol": [1.1, 1.5, 1.5, 3.4, -3.0, 3.0], "r²SCAN": [1.4, 1.8, 1.8, 3.5, -3.0, 3.0], "RPBE": [1.3, 1.7, 1.7, 3.3, -2.8, 2.8]}, "migration_volume_Å3": {"PBEsol": 0.7, "r²SCAN": 0.8, "RPBE": 0.8}, "slopes_of_the_barrier": {"meV_per_%_of_biaxial_strain": {"(1 1 0), (1 0 -1)": {"PBEsol": 38, "r²SCAN": 34, "RPBE": 32}, "(1 -1 0), (1 0 1)": {"PBEsol": -72, "r²SCAN": -76, "RPBE": -71}, "(0 1 -1)": {"PBEsol": -76, "r²SCAN": -80, "RPBE": -75}, "(0 1 1)": {"PBEsol": 49, "r²SCAN": 45, "RPBE": 43}}, "meV_per_%_of_strain_under_uniaxial_stress": {"[1 0 0]": {"PBEsol": -3, "r²SCAN": -4, "RPBE": -4}, "[0 1 0], [0 0 1]": {"PBEsol": -8, "r²SCAN": -10, "RPBE": -8}}}, "classical_rates_with_an_assumed_prefactor_of_1e13_per_s": {"at_400_°C": {"log10_of_hops_per_s": {"PBEsol": 0.0, "r²SCAN": -1.2, "RPBE": 0.5}, "factor_at_1_GPa_of_pressure": {"PBEsol": 0.93, "r²SCAN": 0.91, "RPBE": 0.91}, "range_of_the_methods_in_decades": 1.6}}}, "agreement_of_the_methods": "Each of the defect's volumes and slopes has 3 methods. Of the 8 that aren't close to zero, they agree on every sign, and their range is a median 14% of the largest size.", "series_in_PBEsol": {"hydrostatic_pressure": {"volume_change_%": [-1.5, 0.0, 1.5], "pressure_GPa": [5.0, 0.0, -4.67], "lowest_form": {"mean_distance_from_Ta_to_its_8_nearest_W_Å": [2.736, 2.75, 2.765], "mean_distance_from_an_empty_site_of_W_to_its_neighbours_Å": [2.685, 2.702, 2.72]}, "saddle": {"mean_distance_from_Ta_to_its_7_nearest_W_Å": [2.738, 2.752, 2.766], "mean_distance_from_an_empty_site_of_W_to_its_neighbours_Å": [2.563, 2.579, 2.595]}, "barrier_eV": [1.757, 1.737, 1.717]}, "biaxial_strain_on_(1 1 0)_unless_another_is_named": {"strain_%": [-2.0, -1.0, 0.0, 1.0, 2.0], "stress_GPa": [-12.59, -5.97, 0.0, 5.35, 10.14], "volume_change_per_unit_strain": 1.17, "lowest_form": {"plane": ["(1 0 -1)", "(1 0 -1)", null, "(1 -1 0)", "(1 -1 0)"], "mean_distance_from_Ta_to_its_8_nearest_W_Å": [2.728, 2.739, 2.75, 2.762, 2.773], "mean_distance_from_an_empty_site_of_W_to_its_neighbours_Å": [2.675, 2.689, 2.702, 2.716, 2.73]}, "saddle": {"plane": ["(0 1 1)", "(0 1 1)", null, "(0 1 -1)", "(0 1 -1)"], "mean_distance_from_Ta_to_its_7_nearest_W_Å": [2.738, 2.745, 2.752, 2.766, 2.781], "mean_distance_from_an_empty_site_of_W_to_its_neighbours_Å": [2.553, 2.566, 2.579, 2.591, 2.602]}, "barrier_eV": [1.621, 1.684, 1.737, 1.662, 1.587]}, "uniaxial_stress_along_[1 0 0]_unless_another_is_named": {"strain_%": [-1.0, 0.0, 1.0], "stress_GPa": [-4.45, 0.0, 4.21], "volume_change_per_unit_strain": 0.45, "lowest_form": {"direction": ["[1 0 0]", null, "[0 0 1]"], "mean_distance_from_Ta_to_its_8_nearest_W_Å": [2.746, 2.75, 2.755], "mean_distance_from_an_empty_site_of_W_to_its_neighbours_Å": [2.697, 2.702, 2.708]}, "saddle": {"direction": ["[1 0 0]", null, "[0 1 0]"], "mean_distance_from_Ta_to_its_7_nearest_W_Å": [2.748, 2.752, 2.757], "mean_distance_from_an_empty_site_of_W_to_its_neighbours_Å": [2.574, 2.579, 2.583]}, "barrier_eV": [1.734, 1.737, 1.724]}}, "run_times": ["PBEsol relaxation and search for lower states of the perfect supercell, in the DFT code (128 atoms): 61 s on 32 vCPUs (AMD EPYC).", "PBEsol relaxation and search for lower states, in the DFT code (127 atoms): 461 s on 32 vCPUs (Intel Xeon).", "PBEsol relaxations and searches for lower states under strain of the perfect supercell, in the DFT code, 8 runs (128 atoms): 158 to 824 s each on 32 vCPUs (AMD EPYC, Intel Xeon).", "PBEsol relaxations and searches for lower states under strain, in the DFT code, 3 runs (127 atoms): 1,653 to 2,354 s each on 32 vCPUs (AMD EPYC, Intel Xeon).", "PBEsol relaxations and searches for lower states under strain, in the DFT code, in which at least one calculation stopped for want of memory (127 atoms): 646 s on 32 vCPUs (Intel Xeon).", "PBEsol saddle search, in the DFT code (127 atoms): 1,002 s on 32 vCPUs (AMD EPYC).", "PBEsol saddle search and search for lower states, in the DFT code (127 atoms): 2,102 s on 32 vCPUs (Intel Xeon).", "PBEsol saddle searches and searches for lower states under strain, in the DFT code, 3 runs (127 atoms): 1,835 to 10,387 s each on 32 vCPUs (AMD EPYC, Intel Xeon).", "PBEsol saddle searches and searches for lower states under strain, in the DFT code, in which at least one calculation stopped for want of memory (127 atoms): 2,152 s on 32 vCPUs (Intel Xeon).", "r²SCAN relaxation and search for lower states of the perfect supercell, in the DFT code (128 atoms): 78 s on 32 vCPUs (AMD EPYC).", "r²SCAN relaxation and search for lower states, in the DFT code (127 atoms): 1,437 s on 32 vCPUs (Intel Xeon).", "r²SCAN saddle search and search for lower states, in the DFT code (127 atoms): 1,485 s on 32 vCPUs (AMD EPYC).", "RPBE relaxation and search for lower states of the perfect supercell, in the DFT code (128 atoms): 65 s on 32 vCPUs (AMD EPYC).", "RPBE relaxation and search for lower states, in the DFT code (127 atoms): 693 s on 32 vCPUs (AMD EPYC 9755).", "RPBE saddle search and search for lower states, in the DFT code (127 atoms): 1,308 s on 32 vCPUs (Intel Xeon)."]}